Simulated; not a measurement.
{"formula": "Cs3Sr2CeO6", "space_group": "C2/m", "property": "band gap", "method": {"name": "HSE06, without phonons or spin–orbit coupling", "program": "dft", "known_error": "We have no test on such magnets, and in our tests on 44 magnetic insulators of 3d metals HSE06 missed the measured gap by 0.7 eV on average."}, "notes": ["The least direct gap is taken within one spin.", "Coordinates of k are in the reciprocal axes of the conventional cell.", "The remaining notes are on the crystal's structure and ground state.", "r²SCAN leaves the 4f electron of trivalent Ce at the Fermi level, which can make an insulator a metal. A partly filled 4f shell has several states in r²SCAN, and a calculation can end in one that is up to 0.1 eV per atom above the lowest.", "Without a U, r²SCAN can turn an insulating oxide or halide with moments into a metal.", "r²SCAN can give a metal moments that are too large, or that the real one lacks, and can choose the wrong order."], "caution": "The crystal's structure or ground state is in some doubt; see the notes after the results.", "structure": {"cell": {"a": 6.464, "b": 11.17, "c": 7.151, "beta": 107.56}, "sites": [["Cs", "2a", 0, 0, 0], ["Cs", "4g", 0, 0.3311, 0], ["Sr", "4h", 0, 0.166, 0.5], ["Ce", "2d", 0, 0.5, 0.5], ["O", "4i", 0.2611, 0, 0.6789], ["O", "8j", 0.2069, 0.3512, 0.6735]], "relaxed_in": "r²SCAN", "starting_structure": "a calculated one from the Alexandria database"}, "values": {"band_gap_eV": 0.4, "gap_type": "indirect, but nearly direct", "valence_top_at": "zone-boundary point k = (0, 1, 0)", "conduction_bottom_at": "Γ", "least_direct_gap_eV": 0.43, "least_direct_gap_at": "zone-boundary point k = (0, 0, 0.5)", "sizes_of_the_largest_moments_within_atomic_spheres_μB": {"O": 0.23}}, "ground_state": {"method": "r²SCAN", "program": "dft", "energy_above_hull_meV_per_atom": 65, "band_gap_eV": 0.0, "magnetic_order": "ferromagnetic", "kind_of_order_is_decided_in_this_method": false}, "notes_on_the_results": {"notes": ["Both edges belong to the minority spin.", "The remaining notes are on the crystal's structure and ground state.", "The magnetic order is undecided, since the lowest states are too close to rank with confidence.", "The ground state's Fermi level lies about 0.1 eV below a gap of about 2.5 eV, with 1 hole between them for every 12 atoms."]}, "run_times": {"this_property": ["HSE06 single point with band energies, 2 runs (12 atoms, 63 k-points, spin-polarised): 6.2 min (bands at 5 k-points) and 10 min (bands at 15 k-points) on 16 vCPUs (Intel Xeon).", "PBEsol+U single point (12 atoms, 18 k-points, spin-polarised): 13 s on 4 vCPUs (Intel Xeon).", "HSE06 single point (12 atoms, 63 k-points, spin-polarised): 7.9 min on 16 vCPUs (Intel Xeon).", "Together these used 6.5 vCPU-hours."]}}